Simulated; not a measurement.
{"formula": "NiCrSbO6", "space_group": "P4_2nm", "property": "refractive index and optical absorption", "method": {"name": "r²SCAN+U by independent particles, moved to HSE06's gap, without excitons, local fields, phonons or spin–orbit coupling", "program": "dft", "known_error": "We have no test on magnets, and in our tests on 54 other crystals with direct gaps over 1.2 eV, it missed the refractive index measured below the gap by 3% on average."}, "notes": ["HSE06 can hold up moments and open a false gap in a compound that is really a metal, as many with one d electron or a mixed valence are.", "The onsets share the error of HSE06's gap. In our tests on 44 magnetic insulators of 3d metals, HSE06 missed the measured gap, mostly an edge of absorption, by 0.7 eV on average, and was usually too wide.", "The remaining notes are on the crystal's structure and ground state.", "In our tests on oxides, the gap in r²SCAN with a U missed measured ones by 0.5 eV on average, and was about as often too wide as too narrow.", "r²SCAN+U can choose the wrong magnetic order, or give one to a crystal that really has none."], "caution": "Some of these results are doubtful; see the notes after them.", "values": {"refractive_index_at_long_wavelengths": 3.38, "electronic_permittivity": 11.4, "refractive_index_at_589_nm": 2.97, "refractive_index_at_589_nm_by_polarisation": {"across c": 2.69, "along c": 3.51}, "birefringence_at_long_wavelengths": 0.406, "birefringence_at_589_nm": 0.821, "abbe_number": null, "onset_of_direct_absorption_at_1_per_μm_eV": 1.06, "onset_above_band_gap_eV": 0.1, "onset_of_direct_absorption_at_10_per_μm_eV": 1.07, "direct_absorption_at_589_nm_per_μm": 29, "efficiency_of_an_ideal_solar_cell_0.5_μm_thick_by_direct_absorption_percent": 28.0}, "structure": {"cell": {"a": 4.518, "c": 9.051}, "sites": [["Ni", "2a", 0, 0, 0], ["Cr", "2a", 0, 0, 0.3359], ["Sb", "2a", 0, 0, 0.6671], ["O", "4c", 0.1902, 0.1902, 0.4921], ["O", "4c", 0.1942, 0.1942, 0.1741], ["O", "4c", 0.2109, 0.2109, 0.8299]], "relaxed_in": "r²SCAN+U (U = 2.4 eV on Ni and 1 eV on Cr)", "starting_structure": "a calculated one from the Alexandria database"}, "ground_state": {"method": "r²SCAN+U", "program": "dft", "energy_above_hull_meV_per_atom": 122, "magnetic_order": "antiferromagnetic"}, "notes_on_the_results": {"notes": ["Every transition is moved up by 0.81 eV, which makes the least direct gap 1.06 eV, as in HSE06. The band gap in HSE06 is 0.96 eV, and without phonons nothing is absorbed between the two.", "The transition across r²SCAN+U's least direct gap is weak: its Kane energy 2|p|²/m is 0.05 eV, as a mean over polarisations (0.08 across c and 0.00 along c). No transition at that point up to 3.0 eV higher has a mean Kane energy of 1 eV. But absorption is strong just above that gap, so the transition across the least direct gap doesn't describe the edge.", "The polarisations' onsets lie close together: their spread, from where one reaches 1 per μm to where all do, is 0.01 eV.", "Up to 8 eV, the mean ε₂, smoothed by 0.1 eV, has peaks of 14 at 1.4 eV, 8.4 at 2.4 eV, 4.8 at 3.9 eV and 5.3 at 6.1 eV.", "Light of 589 nm lies above the direct gap, so the index there is the real part of a complex one, which we haven't tested and which can change fast with the wavelength. The mean index doesn't rise from 656 nm to 486, where it is 2.30 and 2.02, so it has no Abbe number.", "Sunlight (AM1.5G) offers 50.4 mA/cm² above the band gap of 0.96 eV, of which a film 500 nm thick on a mirror, with no reflection at its front, absorbs 45.4 by direct transitions. With only the radiative loss of a perfect absorber with that gap, a film's efficiency would be 28.0%. That is as uncertain as the absorption near the edge.", "The shift exceeds the gap that it corrects, so the strength of the absorption near the edge is uncertain. Where that absorption is strong, the index is uncertain too, even at long wavelengths. In a magnet one shift for all transitions is crude, and those within an ion's own shell, which colour many such crystals, are missing. If p, d or f levels of Sb form a band edge, spin–orbit coupling mixes them, which can brighten a weak or forbidden transition, though not one that parity forbids.", "The remaining notes are on the crystal's structure and ground state.", "The ground state's band edges weren't searched for again with spin–orbit coupling, so its gap with that may be too wide."]}, "run_times": {"this_property": ["HSE06 single point with band energies, 2 runs (36 atoms, 32 k-points, bands at 4 k-points, spin-polarised): 77 to 99 s each on 32 vCPUs (Intel Xeon).", "PBEsol+U single point, 4 runs (36 atoms, 9 k-points, spin-polarised): 9 to 23 s each on 4 vCPUs (Intel Xeon), summing to 63 s.", "PBEsol+U search for the lowest filling of the orbitals (36 atoms, 9 k-points, spin-polarised, light settings): 10 min on 4 vCPUs (Intel Xeon).", "r²SCAN+U single point with independent-particle optics (36 atoms, 100 k-points, 50-point k-mesh for the optics, 295 bands, k·p interpolation between the k-points, spin-polarised): 2.9 min on 16 vCPUs (Intel Xeon).", "r²SCAN+U single point with independent-particle optics (36 atoms, 100 k-points, 1 k-point for the optics, 81 empty bands, spin-polarised): 1.8 min on 16 vCPUs (Intel Xeon).", "Together these used 3.5 vCPU-hours."]}}